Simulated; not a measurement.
{"formula": "K3NaCr2O8", "space_group": "C2/c", "property": "phonon spectrum", "method": {"name": "harmonic phonons by finite displacements in r²SCAN", "program": "The DFT code for the forces and phonopy 4.13 for the interpolation, with our own scripts for the force constants and sums", "known_error": "In our tests of r²SCAN on insulators without moments, the highest optical frequency at Γ, without any longitudinal shift, was typically 1.3% from the measured one (91 crystals) and the entropy at 298 K 1.2% (62), with nine in ten within about 6 and 4%, but one soft polar mode was 30% too low."}, "notes": ["The force constants are from frozen waves at 6 distinct wavevectors, on a superlattice that is at least 11 Å across.", "The LO–TO splitting is from Born charges and ε∞ found by perturbation theory with r²SCAN.", "The sums over the modes are given whether or not the crystal survives to each temperature, and leave out anharmonicity and thermal expansion.", "An instability between the calculated wavevectors could be missed, as could a weak one to a uniform strain.", "The Debye temperature is that of a Debye spectrum with the same mean frequency, and can lie far from the usual one, which rests on the sound waves.", "The dispersion's lines are in the reciprocal axes of the conventional cell, and run from Γ up to the wave that doubles the primitive cell. A point with * is interpolated, which is least sure for the lowest branches, and can make a real mode imaginary. At ζ = 0 the longitudinal modes have their shift for that direction.", "Wavevectors q are in the reciprocal axes of the conventional cell.", "The remaining notes are on the crystal's structure and ground state.", "In a chromate or an alkali metal's vanadate, the gap in r²SCAN can be too wide, as four were by 15 to 23% in our tests."], "values": {"has_imaginary_modes": false, "highest_frequency_cm-1": 1020, "optical_frequencies_at_gamma_cm-1": [37, 37, 43, 49, 65, 66, 67, 73, 77, 83, 85, 87, 91, 94, 98, 104, 105, 105, 106, 110, 112, 114, 118, 120, 128, 128, 130, 131, 131, 132, 133, 136, 139, 144, 152, 162, 170, 174, 178, 196, 197, 215, 216, 227, 245, 353, 354, 357, 357, 360, 360, 362, 364, 395, 396, 399, 400, 405, 407, 407, 408, 415, 417, 417, 419, 899, 899, 906, 907, 908, 910, 913, 915, 916, 917, 918, 921, 968, 982, 984, 1020], "frequencies_at_zone_boundary_cm-1": {"q = (0, 0, 1/2)": [25, 25, 28, 28, 42, 42, 57, 57, 68, 68, 73, 73, 82, 82, 89, 89, 91, 91, 101, 101, 107, 107, 113, 113, 115, 115, 125, 125, 129, 129, 132, 132, 132, 132, 138, 138, 151, 151, 166, 166, 182, 182, 198, 198, 216, 216, 252, 252, 353, 353, 357, 357, 360, 360, 363, 363, 396, 396, 399, 399, 406, 406, 409, 409, 416, 416, 420, 420, 899, 899, 906, 906, 910, 910, 915, 915, 918, 918, 921, 921, 983, 983, 1020, 1020], "q = (1, 0, 0)": [42, 54, 54, 62, 63, 77, 80, 80, 80, 87, 92, 94, 95, 99, 101, 102, 103, 104, 108, 111, 114, 115, 118, 122, 123, 124, 127, 130, 131, 135, 136, 136, 139, 144, 147, 148, 148, 148, 162, 166, 168, 174, 200, 201, 211, 211, 225, 231, 354, 355, 355, 358, 360, 360, 362, 366, 389, 393, 400, 403, 404, 404, 406, 407, 409, 409, 413, 417, 904, 904, 910, 910, 912, 912, 914, 914, 933, 938, 950, 961, 970, 974, 976, 986], "q = (1/2, 1/2, 1/2)": [45, 58, 60, 65, 71, 73, 75, 76, 82, 82, 87, 88, 89, 95, 96, 101, 101, 108, 109, 111, 114, 118, 119, 119, 124, 124, 128, 130, 130, 133, 137, 138, 140, 140, 141, 144, 145, 148, 162, 166, 170, 179, 200, 201, 213, 214, 225, 228, 349, 351, 354, 357, 359, 363, 366, 373, 391, 391, 400, 401, 402, 403, 406, 406, 409, 413, 414, 418, 895, 907, 910, 911, 912, 912, 913, 917, 930, 934, 951, 964, 971, 972, 980, 987], "q = (1, 0, 1/2)": [46, 46, 63, 63, 77, 77, 80, 80, 82, 82, 90, 90, 95, 95, 101, 101, 104, 104, 109, 109, 114, 114, 122, 122, 124, 124, 126, 126, 130, 130, 135, 135, 141, 141, 146, 146, 148, 148, 164, 164, 174, 174, 201, 201, 211, 211, 228, 228, 355, 355, 356, 356, 361, 361, 363, 363, 391, 391, 402, 402, 404, 404, 407, 407, 410, 410, 414, 414, 904, 904, 910, 910, 912, 912, 914, 914, 934, 934, 960, 960, 968, 968, 982, 982], "q = (1/2, 1/2, 0)": [46, 50, 62, 65, 69, 69, 75, 76, 77, 78, 86, 87, 95, 97, 98, 102, 103, 108, 111, 112, 116, 117, 117, 123, 123, 125, 128, 128, 132, 136, 136, 137, 139, 142, 142, 145, 146, 148, 162, 165, 168, 178, 199, 201, 213, 214, 223, 230, 348, 352, 353, 356, 360, 361, 370, 371, 390, 393, 399, 401, 403, 403, 404, 406, 410, 412, 417, 418, 895, 907, 910, 911, 912, 912, 912, 917, 930, 938, 947, 962, 970, 977, 978, 987]}, "dispersion_cm-1": {"(ζ, 0, 0)": {"ζ = 0": [0, 0, 0, 37, 37, 43, 49, 66, 67, 69, 73, 77, 83, 87, 90, 91, 94, 98, 104, 105, 106, 106, 110, 112, 114, 118, 120, 128, 130, 131, 131, 131, 133, 136, 139, 141, 152, 160, 162, 170, 174, 178, 197, 201, 216, 227, 241, 245, 353, 355, 357, 357, 360, 360, 362, 364, 395, 396, 400, 401, 405, 407, 407, 408, 415, 417, 417, 419, 899, 899, 906, 907, 910, 911, 914, 915, 917, 918, 921, 966, 975, 982, 984, 1020], "ζ = 1/2*": [33, 37, 47, 52, 56, 59, 65, 70, 80, 81, 81, 88, 94, 95, 97, 99, 101, 101, 103, 106, 108, 111, 113, 117, 119, 120, 122, 126, 128, 129, 133, 137, 137, 139, 139, 139, 148, 154, 162, 171, 171, 173, 201, 201, 221, 221, 230, 236, 355, 355, 357, 358, 359, 361, 362, 364, 394, 394, 400, 404, 405, 405, 406, 408, 410, 413, 414, 417, 902, 903, 907, 907, 911, 913, 916, 916, 924, 926, 938, 965, 974, 976, 977, 1003], "ζ = 1": [42, 54, 54, 62, 63, 77, 80, 80, 80, 87, 92, 94, 95, 99, 101, 102, 103, 104, 108, 111, 114, 115, 118, 122, 123, 124, 127, 130, 131, 135, 136, 136, 139, 144, 147, 148, 148, 148, 162, 166, 168, 174, 200, 201, 211, 211, 225, 231, 354, 355, 355, 358, 360, 360, 362, 366, 389, 393, 400, 403, 404, 404, 406, 407, 409, 409, 413, 417, 904, 904, 910, 910, 912, 912, 914, 914, 933, 938, 950, 961, 970, 974, 976, 986]}, "(0, ζ, 0)": {"ζ = 0": [0, 0, 0, 37, 37, 43, 49, 65, 66, 67, 73, 77, 83, 85, 87, 92, 94, 98, 104, 105, 105, 106, 110, 112, 114, 118, 120, 128, 128, 130, 131, 132, 133, 136, 139, 144, 152, 156, 165, 170, 174, 178, 196, 209, 215, 227, 237, 248, 353, 354, 357, 357, 360, 360, 362, 364, 395, 396, 399, 402, 405, 407, 407, 408, 415, 417, 417, 419, 899, 899, 906, 907, 908, 913, 913, 916, 917, 918, 918, 968, 973, 982, 989, 1020], "ζ = 1/2*": [43, 54, 55, 61, 72, 72, 78, 83, 84, 86, 91, 94, 95, 96, 99, 99, 107, 107, 108, 111, 113, 117, 118, 121, 122, 122, 124, 127, 129, 131, 133, 138, 138, 142, 142, 143, 144, 150, 163, 164, 169, 174, 202, 202, 217, 220, 221, 224, 350, 353, 355, 355, 360, 365, 366, 369, 391, 396, 399, 402, 402, 405, 405, 407, 407, 408, 415, 417, 901, 906, 909, 911, 913, 913, 914, 916, 929, 935, 954, 964, 967, 971, 981, 984], "ζ = 1": [42, 54, 54, 62, 63, 77, 80, 80, 80, 87, 92, 94, 95, 99, 101, 102, 103, 104, 108, 111, 114, 115, 118, 122, 123, 124, 127, 130, 131, 135, 136, 136, 139, 144, 147, 148, 148, 148, 162, 166, 168, 174, 200, 201, 211, 211, 225, 231, 354, 355, 355, 358, 360, 360, 362, 366, 389, 393, 400, 403, 404, 404, 406, 407, 409, 409, 413, 417, 904, 904, 910, 910, 912, 912, 914, 914, 933, 938, 950, 961, 970, 974, 976, 986]}, "(0, 0, ζ)": {"ζ = 0": [0, 0, 0, 37, 37, 43, 50, 65, 66, 67, 73, 77, 83, 87, 87, 91, 94, 98, 104, 105, 105, 106, 110, 112, 114, 118, 120, 128, 128, 130, 131, 131, 132, 133, 136, 139, 149, 152, 162, 174, 178, 183, 197, 198, 216, 216, 245, 258, 353, 354, 357, 357, 360, 360, 362, 364, 395, 396, 399, 400, 405, 407, 407, 410, 415, 417, 419, 421, 899, 899, 906, 907, 910, 910, 915, 915, 917, 918, 921, 921, 982, 984, 1020, 1020], "ζ = 1/4*": [13, 14, 29, 35, 37, 41, 45, 63, 70, 71, 74, 78, 81, 82, 84, 89, 91, 97, 100, 103, 106, 109, 111, 113, 114, 116, 122, 127, 128, 129, 131, 131, 132, 133, 137, 139, 149, 152, 162, 172, 180, 183, 197, 198, 216, 216, 247, 256, 353, 354, 357, 357, 360, 360, 362, 363, 395, 396, 399, 400, 405, 407, 408, 409, 415, 417, 419, 420, 899, 899, 906, 907, 910, 910, 915, 915, 917, 918, 921, 921, 982, 983, 1020, 1020], "ζ = 1/2": [25, 25, 28, 28, 42, 42, 57, 57, 68, 68, 73, 73, 82, 82, 89, 89, 91, 91, 101, 101, 107, 107, 113, 113, 115, 115, 125, 125, 129, 129, 132, 132, 132, 132, 138, 138, 151, 151, 166, 166, 182, 182, 198, 198, 216, 216, 252, 252, 353, 353, 357, 357, 360, 360, 363, 363, 396, 396, 399, 399, 406, 406, 409, 409, 416, 416, 420, 420, 899, 899, 906, 906, 910, 910, 915, 915, 918, 918, 921, 921, 983, 983, 1020, 1020]}}, "density_of_states": {"bin_width_cm-1": 100, "percent_of_modes": [19, 32, 7, 12, 11, 0, 0, 0, 1, 18, 0]}, "mean_frequency_cm-1": 341, "mean_frequency_by_element_cm-1": {"K": 120, "Na": 202, "Cr": 448, "O": 414}, "debye_temperature_of_the_mean_frequency_K": 654, "widest_gap_cm-1": 474, "branch_groups": [{"branches": 42, "range_cm-1": [0, 184], "kinetic_energy_percent": {"O": 44, "K": 42, "Cr": 12}}, {"branches": 6, "range_cm-1": [196, 258], "kinetic_energy_percent": {"Na": 83}}, {"branches": 8, "range_cm-1": [348, 373], "kinetic_energy_percent": {"O": 99}}, {"branches": 12, "range_cm-1": [389, 421], "kinetic_energy_percent": {"O": 78, "Cr": 22}}, {"branches": 16, "range_cm-1": [895, 1020], "kinetic_energy_percent": {"O": 75, "Cr": 25}}], "zero_point_energy_meV_per_atom": 63.4, "vibrational_free_energy_meV_per_atom": {"50 K": 63, "100 K": 60, "200 K": 45, "298 K": 21, "600 K": -87, "1000 K": -284}, "vibrational_entropy_J_per_K_mol_atoms": {"50 K": 3.1, "100 K": 9.3, "200 K": 19.2, "298 K": 26.4, "600 K": 41.2, "1000 K": 53.3}, "isochoric_heat_capacity_J_per_K_mol_atoms": {"50 K": 6.1, "100 K": 11.6, "200 K": 16.7, "298 K": 19.3, "600 K": 22.8, "1000 K": 24.1}, "isochoric_specific_heat_at_298_K_J_per_g_K": 0.728, "mean_on_site_force_constant_N_per_m": {"K": 38, "Na": 58, "Cr": 1024, "O": 261}, "rms_displacement_along_one_axis_at_298_K_Å": {"K": 0.147, "Na": 0.119, "Cr": 0.103, "O": 0.16}, "rms_displacement_along_one_axis_at_0_K_Å": {"K": 0.065, "Na": 0.064, "Cr": 0.044, "O": 0.075}, "rms_displacement_by_axis_at_298_K_Å": {"K": {"a": 0.165, "b": 0.145, "c": 0.13}, "Na": {"a": 0.113, "b": 0.118, "c": 0.127}, "Cr": {"a": 0.105, "b": 0.105, "c": 0.099}, "O": {"a": 0.167, "b": 0.153, "c": 0.161}}}, "measured": ["Measured on K3NaCr2O8 (P-3m1): highest zone-centre phonon 943.5 cm⁻¹ (powder, 297 K, infrared absorption)."], "structure": {"cell": {"a": 10.059, "b": 5.83, "c": 14.971, "beta": 89.75}, "sites": [["K", "4e", 0, 0.0564, 0.25], ["K", "8f", 0.172, 0.4796, 0.5858], ["Na", "4a", 0, 0, 0], ["Cr", "8f", 0.1625, 0.4832, 0.8644], ["O", "8f", 0.0829, 0.2416, 0.8836], ["O", "8f", 0.0826, 0.306, 0.4149], ["O", "8f", 0.1718, 0.4613, 0.2583], ["O", "8f", 0.1876, 0.0336, 0.092]], "relaxed_in": "r²SCAN", "starting_structure": "a measured one from the Crystallography Open Database"}, "ground_state": {"method": "r²SCAN", "program": "dft", "energy_above_hull_meV_per_atom": 0, "magnetic_order": "none"}, "notes_on_the_results": {"notes": ["The optical frequencies at Γ are without the shift of the longitudinal modes, which takes none above the highest.", "The zone's boundary is listed only where a wave doubles the cell. The softest mode there has 34% of its kinetic energy on K, 33% on O and 27% on Cr, and moves the atoms mostly along a."]}, "run_times": {"this_property": ["r²SCAN single point, 201 runs: from 12 s (28 atoms, 64 k-points) to 2.5 min (56 atoms, 32 k-points) on 16 vCPUs, summing to 2.3 h.", "r²SCAN DFPT permittivity and Born charges with their ground state (28 atoms, 24 k-points, further k-points of its own for the field's response): 11 s on 16 vCPUs (AMD EPYC).", "phonopy, phonon spectrum and thermal properties from given force constants (28 atoms): 9 s on 4 vCPUs (AMD EPYC).", "phonopy, phonon density of states from given force constants (28 atoms): 4 s on 4 vCPUs (AMD EPYC).", "phonopy, phonon dispersion from given force constants (28 atoms): 2 s on 4 vCPUs (AMD EPYC).", "Together these used 36 vCPU-hours."]}}